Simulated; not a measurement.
{"material": "Fm-3m VN(100) on P2₁3 PtAl(110)", "family": "joints between two conductors", "design": {"substrate": "PtAl", "film": "VN", "fit": 1}, "method": "One abrupt interface between two stoichiometric slabs in vacuum, at 0 K, with the film strained to the substrate. Indices are on the axes of each space group's standard setting. Each crystal was relaxed beforehand in r²SCAN+rVV10 in VASP. The learned potential PET-MAD ranked its faces and endings, and with D3 chose the arrangement, and but for magnetic metals and some other magnets set the film's thinning and inner displacements and each slab's far face, which DFT holds as they are. r²SCAN+rVV10 in our DFT code (PAW, 480 eV, dipole correction) relaxed up to 6 Å on each side of the interface, and the same atoms of each slab alone, for up to three pairs of endings. The values are those of the pair with the highest work of separation less the cost of its two cuts, which is the potential's less what the bare slabs gain in DFT.", "check_against_measurements": {"summary": "The works were compared with published values for 30 pairs. The 6 pairs of solid elements, whose values rest on estimated surface energies, were 0.27 J/m² off (root mean square), but the 24 of a metal on a carbide, nitride or boride, mostly measured as liquid drops and then raised by 28% (the median by which the solid metals' calculated surface energies exceed their liquids' measured surface tensions), were 1.3 J/m² too high on average, and their differences hardly beat predicting none (1.15 against 1.26 J/m²). The work functions of 41 faces, nearly all of elements, were 0.31 eV off, and 0.11 eV too low on average. Works between other compounds, and the distance, are unchecked. About a fifth of the library was added after this comparison: most of its magnets, ordered alloys and semimetals, every crystal of over 24 atoms, and those with Pr, Nd or a noble gas.", "properties": {"work of separation": {"bar": "missed, with an error in a change of 1.18 J/m², against a bar of 0.45 and 1.44 for predicting no change", "least_change_taken_as_resolved": "1.45 J/m²"}, "contact potential": {"bar": "missed, with an error in a change of 0.41 eV, against a bar of 0.30 and 0.82 for predicting no change", "least_change_taken_as_resolved": "0.45 eV"}}}, "warnings": ["VN is taken to have no magnetic order, and so has no spin here, whether or not r²SCAN would give it a moment.", "Nothing tests how far the two crystals would react in time, or whether this interface could be grown. Other faces, endings or oxygen contents can give very different values."], "caution": "Some of these results are doubtful; see the notes after them.", "substrate": {"formula": "PtAl", "space_group": "P2_13", "lattice_lengths_A": [4.869, 4.869, 4.869], "face": "(110)", "cells_in_the_ending": 1, "outer_planes_before_relaxing": "Al, PtAl at 0.6 Å, Pt at 1.3 Å, Pt at 1.7 Å", "on_the_relaxed_bare_face": "each element's outermost atom lies at a depth of 0.0 Å for Al and 0.6 Å for Pt", "bare_work_function_eV": 4.73}, "film": {"formula": "VN", "space_group": "Fm-3m", "lattice_lengths_A": [4.099, 4.099, 4.099], "face": "(100)", "cells_in_the_ending": 1, "outer_planes_before_relaxing": "VN, VN at 2.0 Å", "on_the_relaxed_bare_face": "each element's outermost atom lies at a depth of 0.0 Å for N and 0.3 Å for V", "note": "The lattice lengths are the unstrained crystal's, and the bare levels the strained film's.", "bare_work_function_eV": 3.77}, "fit": "12 cells of VN(100) on 3 of PtAl(110), with [010] along [1-11], in 100.6 Å² and 240 atoms; the film is strained by +2.9% and −3.0% in the plane and +0.4% along its normal", "values": {"work_of_separation_J_per_m2": 1.63, "shortest_distance_across_A": 1.85, "contact_potential_eV": -0.97}, "standard_errors": {}, "definitions": {"work_of_separation_J_per_m2": "The energy to part the interface into two relaxed slabs, with the film still strained.", "shortest_distance_across_A": "The shortest distance between an atom of the substrate and one of the film.", "contact_potential_eV": "The film's work function less the substrate's, on the bare faces that join."}, "search": ["the learned potential PET-MAD, with D3's dispersion, relaxed 30 placings of 3 pairs of endings, and has a work of separation of 1.80 J/m² for this one", "PtAl ends, before relaxing and in one cell of its face, in Al, PtAl at 0.6 Å, Pt at 1.3 Å, Pt at 1.7 Å", "VN ends, before relaxing and in one cell of its face, in VN, VN at 2.0 Å"], "other_endings": ["in the same DFT with PtAl ending in Pt, PtAl at 0.7 Å, Al at 1.3 Å, Al at 1.7 Å, which ranks 0.13 J/m² behind: contact potential −1.15 eV and work of separation 1.60 J/m², with a bare work function of 4.91 eV for PtAl and N–Al nearest across (its joined cell's furthest atom, of Pt, moved 0.45 Å)", "in the same DFT with PtAl ending in PtAl, Pt at 0.7 Å, Pt at 1.1 Å, PtAl at 1.7 Å, which ranks 0.25 J/m² behind: contact potential −1.07 eV and work of separation 1.59 J/m², with a bare work function of 4.84 eV for PtAl and N–Al nearest across (its joined cell's furthest atom, of Pt, moved 0.46 Å)"], "bonding": "shortest distance across 1.85 Å (N–Al, the film's atom first); contacts within 1.17 times their covalent radii and 0.7 Å of both atoms' shortest: N–Al 5.0 per nm² at 1.85–2.08 Å, N–Pt 1.0 per nm² at 2.28 Å, V–Pt 6.0 per nm² at 2.81–3.34 Å, V–Al 1.0 per nm² at 2.84 Å", "structure": {"cell_A": [[4.869, 6.886, 0.0], [-9.738, 6.886, 0.0], [0.0, 0.0, 38.4]], "symbols": "Al Pt Al Pt Pt Pt Al Al Al Pt Al Pt Pt Pt Al Al Al Pt Al Pt Pt Pt Al Al Al Pt Al Pt Pt Pt Al Al Al Pt Al Pt Pt Pt Al Al Al Pt Al Pt Pt Pt Al Al Al Pt Al Pt Pt Pt Al Al Al Pt Al Pt Pt Pt Al Al Al Pt Al Pt Pt Pt Al Al Al Pt Al Pt Pt Pt Al Al Al Pt Al Pt Pt Pt Al Al Al Pt Al Pt Pt Pt Al Al V N V N V N V N V N V N V N V N V N V N V N V N V N V N V N V N V N V N V N V N V N V N V N V N V N V N V N V N V N V N V N V N V N V N V N V N V N V N V N V N V N V N V N V N V N V N V N V N V N V N V N V N V N V N V N V N V N V N V N V N V N V N V N V N V N V N V N V N V N V N V N V N", "substrate_atoms": 96, "positions_from_the_learned_potential_A": [[-1.9, 6.8, 6.6], [-4.33, 13.06, 7.12], [-2.94, 10.95, 7.14], [-0.54, 10.4, 7.74], [-2.9, 8.62, 7.99], [-6.83, 5.84, 8.91], [-0.44, 8.03, 8.65], [-4.42, 12.04, 9.46], [-1.97, 10.29, 9.83], [-4.39, 9.66, 10.5], [-2.91, 7.55, 10.48], [-0.47, 6.9, 11.15], [-2.9, 12.04, 11.58], [-1.97, 9.26, 12.21], [-5.33, 4.52, 12.21], [-4.41, 8.61, 12.86], [-1.98, 6.89, 13.28], [-4.41, 13.12, 13.93], [-2.89, 10.98, 13.93], [-0.48, 10.34, 14.57], [-2.92, 8.6, 15.02], [-6.8, 5.84, 15.64], [-0.5, 7.97, 15.67], [-4.39, 12.05, 16.29], [-1.97, 10.3, 16.72], [-4.41, 9.69, 17.34], [-2.82, 7.5, 17.53], [-0.36, 6.89, 18.11], [-2.91, 12.03, 18.35], [-1.85, 9.28, 19.11], [-5.3, 4.57, 18.85], [-4.29, 8.71, 19.57], [-6.76, 6.8, 6.6], [0.54, 6.18, 7.12], [1.93, 4.07, 7.14], [-5.41, 10.4, 7.74], [-7.77, 8.62, 7.99], [2.91, 5.84, 8.91], [-5.31, 8.03, 8.65], [0.45, 5.16, 9.46], [-6.84, 10.29, 9.83], [0.48, 2.77, 10.5], [-7.78, 7.55, 10.48], [-5.34, 6.9, 11.15], [1.96, 5.16, 11.58], [-6.84, 9.26, 12.21], [-5.33, 11.4, 12.21], [0.46, 1.72, 12.86], [-6.85, 6.89, 13.28], [0.46, 6.23, 13.93], [1.98, 4.09, 13.93], [-5.33, 10.32, 14.58], [-7.77, 8.59, 15.0], [2.88, 5.78, 15.6], [-5.33, 7.95, 15.68], [0.44, 5.16, 16.35], [-6.85, 10.34, 16.71], [0.47, 2.73, 17.33], [-7.77, 7.48, 17.44], [-5.31, 6.94, 18.13], [1.79, 5.03, 18.53], [-6.86, 9.35, 19.03], [-5.23, 11.44, 19.25], [0.19, 1.46, 19.52], [2.97, 6.8, 6.6], [-4.33, 6.18, 7.12], [-2.94, 4.07, 7.14], [-0.54, 3.52, 7.74], [1.97, 8.62, 7.99], [-1.96, 5.84, 8.91], [-0.44, 1.14, 8.65], [-4.42, 5.16, 9.46], [-1.97, 3.4, 9.83], [0.48, 9.66, 10.5], [1.96, 7.55, 10.48], [4.4, 6.9, 11.15], [-2.9, 5.16, 11.58], [-1.97, 2.38, 12.21], [-0.46, 4.52, 12.21], [0.46, 8.61, 12.86], [2.89, 6.89, 13.28], [-4.41, 6.23, 13.93], [-2.89, 4.09, 13.93], [-0.46, 3.44, 14.57], [1.96, 8.63, 14.91], [-1.96, 5.86, 15.64], [-0.47, 1.04, 15.64], [-4.36, 5.22, 16.32], [-1.99, 3.52, 16.62], [0.46, 9.69, 17.28], [1.9, 7.5, 17.12], [4.23, 6.69, 18.01], [-2.78, 5.11, 18.48], [-2.06, 2.32, 18.8], [-0.51, 4.33, 19.23], [1.77, 7.19, 19.61], [-1.32, 9.5, 31.55], [-4.97, 4.35, 31.8], [0.32, 8.38, 29.75], [-1.3, 9.53, 29.63], [-1.31, 9.52, 27.6], [0.31, 8.37, 27.6], [0.23, 8.27, 25.66], [-1.27, 9.6, 25.53], [-1.25, 9.66, 23.45], [0.29, 8.34, 23.56], [0.28, 8.53, 21.62], [-1.33, 9.53, 21.36], [-6.6, 5.49, 31.55], [-5.37, 7.21, 31.8], [-4.96, 4.37, 29.75], [-6.58, 5.51, 29.63], [-6.59, 5.5, 27.6], [-4.97, 4.35, 27.6], [-4.86, 4.52, 25.67], [-6.63, 5.46, 25.53], [-6.65, 5.41, 23.43], [-4.91, 4.41, 23.57], [-4.96, 4.29, 21.63], [-6.56, 5.49, 21.36], [-3.76, 6.06, 31.55], [-2.53, 7.79, 31.8], [-2.12, 4.94, 29.75], [-3.74, 6.08, 29.63], [-3.75, 6.08, 27.6], [-2.13, 4.93, 27.6], [-2.18, 4.83, 25.66], [-3.68, 6.15, 25.55], [-3.65, 6.2, 23.43], [-2.14, 4.9, 23.51], [-2.09, 5.11, 21.52], [-3.76, 6.08, 21.44], [-4.17, 8.93, 31.55], [-2.94, 10.66, 31.8], [-2.52, 7.81, 29.75], [-4.14, 8.95, 29.63], [-4.15, 8.94, 27.6], [-2.53, 7.8, 27.6], [-2.42, 7.96, 25.67], [-4.17, 8.9, 25.54], [-4.25, 8.85, 23.4], [-2.49, 7.87, 23.52], [-2.48, 7.68, 21.57], [-4.23, 8.85, 21.44], [-4.57, 11.8, 31.55], [-8.21, 6.64, 31.8], [-2.93, 10.68, 29.75], [-4.55, 11.82, 29.63], [-4.56, 11.81, 27.6], [-2.94, 10.67, 27.6], [-3.03, 10.58, 25.65], [-4.5, 11.9, 25.51], [-4.48, 11.93, 23.35], [-2.98, 10.63, 23.46], [-2.82, 10.84, 21.47], [-4.6, 11.77, 21.25], [-0.11, 0.9, 31.55], [1.12, 2.62, 31.8], [-8.2, 6.66, 29.75], [-0.09, 0.92, 29.63], [-0.1, 0.91, 27.6], [-8.21, 6.65, 27.6], [-8.11, 6.8, 25.66], [-0.11, 0.89, 25.53], [-0.16, 0.85, 23.37], [-8.18, 6.71, 23.53], [-8.22, 6.54, 21.57], [-0.01, 1.01, 21.36], [-7.01, 8.36, 31.55], [-5.78, 10.08, 31.8], [-5.36, 7.24, 29.75], [-6.99, 8.38, 29.63], [-6.99, 8.37, 27.6], [-5.37, 7.22, 27.6], [-5.45, 7.11, 25.66], [-6.94, 8.45, 25.55], [-6.88, 8.5, 23.46], [-5.39, 7.17, 23.57], [-5.44, 7.07, 21.61], [-7.01, 8.3, 21.48], [2.33, 4.34, 31.55], [3.55, 6.07, 31.8], [-5.77, 10.1, 29.75], [2.35, 4.36, 29.63], [2.34, 4.35, 27.6], [-5.78, 10.09, 27.6], [-5.64, 10.25, 25.67], [2.33, 4.34, 25.57], [2.28, 4.26, 23.5], [-5.72, 10.17, 23.58], [-5.93, 10.0, 21.61], [2.4, 4.48, 21.55], [1.92, 7.21, 31.55], [-1.72, 2.05, 31.8], [3.56, 6.09, 29.75], [1.94, 7.23, 29.63], [1.93, 7.22, 27.6], [3.55, 6.08, 27.6], [3.5, 6.0, 25.66], [2.0, 7.32, 25.54], [2.06, 7.39, 23.43], [3.55, 6.07, 23.54], [3.71, 6.21, 21.58], [1.93, 7.24, 21.47], [-3.35, 3.19, 31.55], [-2.13, 4.92, 31.8], [-1.71, 2.07, 29.75], [-3.33, 3.22, 29.63], [-3.34, 3.21, 27.6], [-1.72, 2.06, 27.6], [-1.59, 2.23, 25.66], [-3.36, 3.18, 25.55], [-3.39, 3.1, 23.46], [-1.64, 2.16, 23.53], [-1.84, 2.06, 21.54], [-3.34, 3.26, 21.46], [-0.51, 3.76, 31.55], [0.71, 5.49, 31.8], [1.13, 2.64, 29.75], [-0.49, 3.79, 29.63], [-0.5, 3.78, 27.6], [1.12, 2.63, 27.6], [1.04, 2.54, 25.66], [-0.44, 3.87, 25.52], [-0.42, 3.92, 23.35], [1.11, 2.61, 23.54], [1.31, 2.82, 21.58], [-0.45, 3.86, 21.27], [-0.92, 6.63, 31.55], [0.31, 8.36, 31.8], [0.72, 5.51, 29.75], [-0.9, 6.66, 29.63], [-0.91, 6.65, 27.6], [0.71, 5.5, 27.6], [0.83, 5.68, 25.67], [-0.93, 6.62, 25.54], [-0.97, 6.55, 23.43], [0.77, 5.58, 23.56], [0.69, 5.45, 21.6], [-0.84, 6.7, 21.41]], "relaxed_positions_A": [[-1.9, 6.8, 6.6], [-4.33, 13.06, 7.12], [-2.94, 10.95, 7.14], [-0.54, 10.4, 7.74], [-2.9, 8.62, 7.99], [-6.83, 5.84, 8.91], [-0.44, 8.03, 8.65], [-4.42, 12.04, 9.46], [-1.97, 10.29, 9.83], [-4.39, 9.66, 10.5], [-2.91, 7.55, 10.48], [-0.47, 6.9, 11.15], [-2.9, 12.04, 11.58], [-1.97, 9.26, 12.21], [-5.33, 4.52, 12.21], [-4.41, 8.61, 12.86], [-1.98, 6.89, 13.28], [-4.41, 13.12, 13.93], [-2.89, 10.98, 13.93], [-0.47, 10.33, 14.59], [-2.93, 8.59, 15.05], [-6.81, 5.82, 15.66], [-0.49, 7.97, 15.67], [-4.39, 12.04, 16.29], [-1.97, 10.28, 16.74], [-4.41, 9.67, 17.37], [-2.81, 7.49, 17.52], [-0.37, 6.9, 18.12], [-2.9, 12.02, 18.38], [-1.89, 9.25, 19.13], [-5.3, 4.55, 18.86], [-4.32, 8.67, 19.6], [-6.76, 6.8, 6.6], [0.54, 6.18, 7.12], [1.93, 4.07, 7.14], [-5.41, 10.4, 7.74], [-7.77, 8.62, 7.99], [2.91, 5.84, 8.91], [-5.31, 8.03, 8.65], [0.45, 5.16, 9.46], [-6.84, 10.29, 9.83], [0.48, 2.77, 10.5], [-7.78, 7.55, 10.48], [-5.34, 6.9, 11.15], [1.96, 5.16, 11.58], [-6.84, 9.26, 12.21], [-5.33, 11.4, 12.21], [0.46, 1.72, 12.86], [-6.85, 6.89, 13.28], [0.46, 6.23, 13.93], [1.98, 4.09, 13.93], [-5.32, 10.31, 14.58], [-7.77, 8.59, 15.02], [2.9, 5.76, 15.61], [-5.34, 7.95, 15.67], [0.46, 5.16, 16.33], [-6.85, 10.32, 16.73], [0.47, 2.75, 17.31], [-7.78, 7.47, 17.43], [-5.36, 6.93, 18.14], [1.79, 5.06, 18.55], [-6.89, 9.34, 19.05], [-5.25, 11.41, 19.26], [0.25, 1.48, 19.5], [2.97, 6.8, 6.6], [-4.33, 6.18, 7.12], [-2.94, 4.07, 7.14], [-0.54, 3.52, 7.74], [1.97, 8.62, 7.99], [-1.96, 5.84, 8.91], [-0.44, 1.14, 8.65], [-4.42, 5.16, 9.46], [-1.97, 3.4, 9.83], [0.48, 9.66, 10.5], [1.96, 7.55, 10.48], [4.4, 6.9, 11.15], [-2.9, 5.16, 11.58], [-1.97, 2.38, 12.21], [-0.46, 4.52, 12.21], [0.46, 8.61, 12.86], [2.89, 6.89, 13.28], [-4.41, 6.23, 13.93], [-2.89, 4.09, 13.93], [-0.45, 3.43, 14.57], [1.95, 8.63, 14.93], [-1.96, 5.86, 15.64], [-0.47, 1.04, 15.63], [-4.37, 5.21, 16.32], [-2.0, 3.52, 16.62], [0.48, 9.69, 17.3], [1.93, 7.47, 17.12], [4.24, 6.68, 18.03], [-2.8, 5.12, 18.49], [-2.01, 2.32, 18.79], [-0.5, 4.36, 19.25], [1.74, 7.23, 19.62], [-1.36, 9.42, 31.58], [-5.0, 4.26, 31.83], [0.29, 8.3, 29.78], [-1.34, 9.44, 29.66], [-1.34, 9.43, 27.63], [0.28, 8.29, 27.63], [0.33, 8.35, 25.63], [-1.24, 9.62, 25.55], [-1.22, 9.65, 23.46], [0.31, 8.32, 23.58], [0.25, 8.51, 21.66], [-1.35, 9.52, 21.33], [-6.63, 5.4, 31.58], [-5.4, 7.13, 31.83], [-4.99, 4.28, 29.78], [-6.61, 5.43, 29.66], [-6.62, 5.42, 27.63], [-5.0, 4.27, 27.63], [-4.84, 4.56, 25.7], [-6.58, 5.48, 25.56], [-6.62, 5.4, 23.45], [-4.88, 4.4, 23.6], [-4.89, 4.29, 21.65], [-6.53, 5.47, 21.35], [-3.79, 5.97, 31.58], [-2.56, 7.7, 31.83], [-2.15, 4.85, 29.78], [-3.77, 6.0, 29.66], [-3.78, 5.99, 27.63], [-2.16, 4.84, 27.63], [-2.08, 4.9, 25.65], [-3.63, 6.16, 25.57], [-3.64, 6.17, 23.47], [-2.11, 4.88, 23.5], [-2.06, 5.17, 21.52], [-3.76, 6.07, 21.44], [-4.2, 8.84, 31.58], [-2.97, 10.57, 31.83], [-2.55, 7.72, 29.78], [-4.18, 8.87, 29.66], [-4.19, 8.86, 27.63], [-2.56, 7.71, 27.63], [-2.36, 7.96, 25.69], [-4.13, 8.91, 25.57], [-4.23, 8.86, 23.47], [-2.47, 7.85, 23.55], [-2.45, 7.67, 21.6], [-4.22, 8.84, 21.46], [-4.6, 11.71, 31.58], [-8.25, 6.56, 31.83], [-2.96, 10.59, 29.78], [-4.58, 11.74, 29.66], [-4.59, 11.73, 27.63], [-2.97, 10.58, 27.63], [-2.99, 10.62, 25.65], [-4.45, 11.91, 25.52], [-4.46, 11.92, 23.34], [-2.96, 10.62, 23.47], [-2.78, 10.84, 21.5], [-4.57, 11.72, 21.21], [-0.14, 0.81, 31.58], [1.09, 2.54, 31.83], [-8.23, 6.58, 29.78], [-0.12, 0.83, 29.66], [-0.13, 0.83, 27.63], [-8.24, 6.56, 27.63], [-8.06, 6.81, 25.69], [-0.05, 0.91, 25.55], [-0.15, 0.84, 23.37], [-8.16, 6.71, 23.54], [-8.2, 6.54, 21.58], [0.01, 1.01, 21.32], [-7.04, 8.27, 31.58], [-5.81, 10.0, 31.83], [-5.39, 7.15, 29.78], [-7.02, 8.29, 29.66], [-7.03, 8.29, 27.63], [-5.4, 7.14, 27.63], [-5.36, 7.15, 25.66], [-6.91, 8.45, 25.58], [-6.88, 8.49, 23.48], [-5.38, 7.17, 23.55], [-5.46, 7.03, 21.59], [-6.99, 8.27, 21.47], [2.3, 4.25, 31.58], [3.52, 5.98, 31.83], [-5.8, 10.02, 29.78], [2.32, 4.28, 29.66], [2.31, 4.27, 27.63], [-5.81, 10.01, 27.63], [-5.61, 10.28, 25.7], [2.37, 4.37, 25.61], [2.3, 4.26, 23.52], [-5.7, 10.17, 23.61], [-5.92, 10.02, 21.64], [2.44, 4.5, 21.53], [1.89, 7.12, 31.58], [-1.75, 1.96, 31.83], [3.53, 6.0, 29.78], [1.91, 7.15, 29.66], [1.9, 7.14, 27.63], [3.52, 5.99, 27.63], [3.62, 6.07, 25.66], [2.05, 7.33, 25.57], [2.09, 7.37, 23.45], [3.57, 6.05, 23.57], [3.77, 6.16, 21.62], [1.99, 7.26, 21.46], [-3.38, 3.11, 31.58], [-2.16, 4.83, 31.83], [-1.74, 1.98, 29.78], [-3.36, 3.13, 29.66], [-3.37, 3.12, 27.63], [-1.75, 1.97, 27.63], [-1.53, 2.25, 25.7], [-3.31, 3.21, 25.6], [-3.34, 3.08, 23.52], [-1.61, 2.15, 23.57], [-1.79, 2.1, 21.58], [-3.31, 3.25, 21.48], [-0.54, 3.68, 31.58], [0.68, 5.41, 31.83], [1.1, 2.56, 29.78], [-0.52, 3.7, 29.66], [-0.53, 3.69, 27.63], [1.09, 2.55, 27.63], [1.1, 2.63, 25.63], [-0.4, 3.9, 25.53], [-0.38, 3.92, 23.35], [1.11, 2.59, 23.54], [1.39, 2.81, 21.6], [-0.41, 3.84, 21.24], [-0.95, 6.55, 31.58], [0.28, 8.28, 31.83], [0.69, 5.43, 29.78], [-0.93, 6.57, 29.66], [-0.94, 6.56, 27.63], [0.68, 5.42, 27.63], [0.87, 5.72, 25.7], [-0.88, 6.65, 25.57], [-0.93, 6.54, 23.44], [0.8, 5.58, 23.59], [0.75, 5.46, 21.61], [-0.76, 6.72, 21.4]], "largest_force_eV_per_A": 0.074}, "notes_on_the_results": {"warnings": ["The joined cell has rearranged, moving an atom of Al in PtAl by 1.9 Å, and another search could end elsewhere."]}, "run_times": ["structure search with the learned potential PET-MAD and D3 (240 atoms): 599 s on 16 vCPUs (AMD EPYC).", "r²SCAN+rVV10 relaxation of a slab in our DFT code, 8 runs (96 to 240 atoms): 103 to 3,031 s each on 16 vCPUs (AMD EPYC, Intel Xeon).", "r²SCAN+rVV10 single point of a slab in our DFT code, 3 runs (240 atoms): 321 to 926 s each on 60 vCPUs (Intel Xeon).", "r²SCAN+rVV10 single point of a slab in our DFT code, 4 runs (96 to 144 atoms): 100 to 237 s each on 16 vCPUs (AMD EPYC, Intel Xeon)."]}